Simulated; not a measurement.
{"formula": "HgCdS2", "space_group": "P-4m2", "property": "electronic permittivity and Born charges", "method": {"name": "HSE06 perturbation theory, with the ions held, on the structure from r²SCAN+rVV10", "program": "dft", "known_error": "In our tests of HSE06 on 19 crystals without moments, the electronic permittivity was typically 2% from the measured one, and at worst 35% too low."}, "notes": ["The indices and the reflectance, at normal incidence, hold well below the gap and above the vibrations, and the polarisability is by Clausius and Mossotti's relation. A single permittivity is a mean over directions, and the single index and the reflectance follow from the mean electronic permittivity. The principal indices are listed lowest first, and the birefringence is their spread.", "Tensors have x along a and y in the plane of a and b, and a Born tensor is that of the atom at its site's listed position, with a row for each direction of the field.", "The structure's stability wasn't tested in HSE06.", "The values leave out spin–orbit coupling.", "The remaining notes are on the crystal's structure and ground state.", "Without spin–orbit coupling, a narrow gap in r²SCAN+rVV10 of a compound of Sb, Te, Hg or Tl can be too wide as well as too narrow."], "caution": "Some of these results are doubtful; see the notes after them.", "values": {"electronic_permittivity": 6.36, "refractive_index": 2.52, "principal_refractive_indices": [2.506, 2.531, 2.531], "birefringence": 0.025, "reflectance_below_the_gap": 0.187, "electronic_polarisability_Å3_per_formula_unit": 15.5, "electronic_permittivity_tensor": [[6.41, 0, 0], [0, 6.41, 0], [0, 0, 6.28]], "born_charges_e": [{"site": "Hg", "mean": 2.67, "tensor": [[2.75, 0, 0], [0, 2.75, 0], [0, 0, 2.5]]}, {"site": "Cd", "mean": 2.26, "tensor": [[2.19, 0, 0], [0, 2.19, 0], [0, 0, 2.38]]}, {"site": "S", "mean": -2.46, "tensor": [[-2.28, 0, 0], [0, -2.66, 0], [0, 0, -2.44]]}]}, "structure": {"cell": {"a": 4.16, "c": 5.85}, "sites": [["Hg", "1a", 0, 0, 0], ["Cd", "1c", 0.5, 0.5, 0.5], ["S", "2g", 0, 0.5, 0.2533]], "relaxed_in": "r²SCAN+rVV10", "starting_structure": "a calculated one from the Open Quantum Materials Database"}, "ground_state": {"method": "r²SCAN+rVV10", "program": "dft", "energy_above_hull_meV_per_atom": 26, "magnetic_order": "none"}, "notes_on_the_results": {"notes": ["Those differ slightly, which adds to the error of any difference between the runs, and can by itself fail a check.", "The field's first k-mesh was too coarse, so HSE06's response is from a finer one.", "Where the gap without exact exchange is narrow or closed, as it is here, HSE06's electronic permittivity can be far off."]}, "run_times": {"this_property": ["HSE06 single point (4 atoms, 72 k-points): 11 s on 16 vCPUs (AMD EPYC).", "HSE06 DFPT permittivity and Born charges with their ground state (4 atoms, 72 k-points): 2.5 min on 16 vCPUs (AMD EPYC).", "r²SCAN DFPT permittivity and Born charges with their ground state (4 atoms, 72 k-points): 28 s on 4 vCPUs (AMD EPYC).", "r²SCAN DFPT permittivity and Born charges with their ground state (4 atoms, 392 k-points, further k-points of its own for the field's response): 48 s on 4 vCPUs (AMD EPYC).", "HSE06 DFPT permittivity and Born charges with their ground state (4 atoms, 432 k-points, further k-points of its own for the field's response): 1.9 min on 32 vCPUs (AMD EPYC).", "Together these used 1.8 vCPU-hours."]}}